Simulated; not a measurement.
{"material": "amorphous Ge₂₈Sb₁₉Te₂₈Se₂₅", "family": "selector and phase-change alloys", "design": {"base": "Se", "second": "Te", "second_percent": 28, "third": "Ge", "third_percent": 28, "fourth": "Sb", "fourth_percent": 19}, "nominal_atomic_percent": {"Ge": 28.0, "Sb": 19.0, "Se": 25.0, "Te": 28.0}, "method": "One cell of this glass, which learned potentials quenched from the melt and DFT then relaxed. One cell's values scatter about the glass's. The melts were cooled under a load, which was chosen to bring six trial glasses near their measured densities. So fast a quench leaves more disorder than a real glass has, and the composition may really crystallise or unmix. VASP then calculated the cells in r²SCAN+rVV10 at one k-point, without spin. A learned potential proposes how the ions follow a strain or a field, and directions in which it slides are pinned. That can leave one cell's modulus a fifth too high. The moduli are Voigt's averages, an upper bound. Neighbours are counted within 0.4 Å of the sum of their covalent radii but not across four-membered rings, and their means are over the atoms. The mean bond length averages each kind of bond's median. The formation energy is from the elements' crystals and molecules, with no correction. The electrons' responses are plain r²SCAN's. The spectrum is of independent electrons on a finer mesh, with the empty bands raised by HSE06's shift. Tauc's line is fitted where α is 100,000 to 400,000 per cm. The index is at 1550 nm, from that spectrum alone. The index leaves out the defects' absorption, below the Tauc gap or under 0.25 eV in r²SCAN. A nearly gapless cell's index can be a fifth from the others'.", "check_against_measurements": {"summary": "Against measurements on chalcogenide films and glasses, this method's mean error, and its root-mean-square error in a change, were: density 3% low and 4% (32 cases, and 1 with no value); Young's modulus 14% low and 20% (32 cases); index 7% high and 11% (18 cases); dielectric constant κ 4% high and 24% (8 cases, and 2 with no value); Tauc gap 22% low and 29% (27 cases). Over amorphous materials of all sorts, they were 1% high and 2% for 50 bond lengths, and 1% high and 13% for 53 coordination numbers. Between like materials the Tauc gap did no better than predicting no change. There were too few cases to judge dielectric constant κ. No formation energy or thermal conductivity was compared.", "properties": {"density": {"bar": "met", "least_change_taken_as_resolved": "10%"}, "Young's modulus": {"bar": "missed, with an error in a change of 20%, against a bar of 13% and 44% for predicting no change", "least_change_taken_as_resolved": "22%"}, "refractive index": {"bar": "missed, with an error in a change of 11%, against a bar of 3.5% and 22% for predicting no change", "least_change_taken_as_resolved": "13%"}, "mean bond length": {"bar": "missed, with an error in a change of 2.7% among films, against a bar of 2% and 22% for predicting no change", "least_change_taken_as_resolved": "4%"}, "mean coordination number": {"bar": "missed, with an error in a change of 13% (15% among films), against a bar of 10% and 69% for predicting no change", "least_change_taken_as_resolved": "17%"}}, "failed": {"Tauc gap, between like materials": "an error in a change of 29%, against a bar of 9% and 24% for predicting no change"}}, "atoms_in_the_cell": {"Ge": 29, "Sb": 20, "Se": 26, "Te": 29}, "density_g_per_cm3": 5.337, "youngs_modulus_gpa": 23.395, "mean_coordination": 2.865, "mean_bond_length_angstrom": 2.654, "formation_energy_ev_per_atom": -0.044, "bulk_modulus_gpa": 18.498, "shear_modulus_gpa": 9.073, "failures": [], "structure_from_the_learned_potential": {"cubic_cell_side_angstrom": 14.654, "positions_angstrom": {"Ge": [[4.469, 1.775, 5.471], [9.203, 6.744, 7.882], [3.908, 6.591, 3.573], [6.062, 11.409, 7.106], [12.315, 1.585, 8.283], [4.503, 0.193, 13.561], [13.741, 4.959, 13.192], [11.333, 0.832, 2.033], [6.928, 7.351, 11.37], [12.006, 11.352, 14.419], [13.241, 4.103, 2.18], [6.088, 11.311, 10.733], [4.403, 7.642, 1.338], [6.232, 14.054, 9.672], [0.844, 1.015, 8.496], [0.08, 11.28, 11.779], [8.068, 7.248, 14.592], [7.437, 1.712, 9.564], [3.957, 11.466, 12.108], [13.244, 12.406, 8.25], [4.219, 14.085, 2.53], [12.347, 2.549, 0.52], [3.121, 2.176, 8.909], [8.435, 1.243, 13.083], [11.519, 10.791, 2.209], [6.528, 3.496, 6.796], [5.841, 6.152, 14.571], [2.197, 13.194, 5.46], [11.921, 12.566, 3.911]], "Sb": [[10.722, 3.525, 7.317], [7.236, 7.065, 4.221], [11.823, 7.477, 0.679], [7.001, 8.003, 8.728], [9.474, 6.092, 1.905], [2.391, 6.965, 12.571], [14.621, 3.915, 5.376], [1.316, 13.133, 0.328], [2.774, 9.947, 4.291], [0.419, 13.909, 12.28], [3.691, 11.355, 0.137], [2.092, 7.065, 7.065], [9.909, 10.542, 7.526], [1.118, 3.255, 12.766], [5.879, 3.625, 0.79], [7.903, 9.92, 0.177], [11.804, 4.871, 4.213], [10.388, 12.081, 11.263], [7.859, 13.018, 3.055], [14.224, 5.326, 9.728]], "Se": [[14.19, 10.415, 14.008], [10.426, 10.07, 13.141], [2.892, 0.773, 0.567], [8.933, 6.64, 12.453], [14.198, 6.82, 7.628], [14.035, 5.951, 0.801], [0.471, 2.941, 3.024], [0.749, 13.255, 8.832], [2.475, 4.841, 14.296], [13.843, 1.955, 10.061], [4.936, 7.671, 5.467], [6.143, 9.36, 12.455], [5.746, 13.184, 14.646], [8.757, 9.699, 9.721], [14.403, 1.626, 14.451], [1.399, 11.912, 3.367], [5.187, 5.868, 12.257], [2.604, 0.635, 4.145], [7.605, 13.056, 7.844], [9.328, 2.102, 10.957], [9.416, 9.741, 2.443], [4.714, 10.454, 8.758], [8.315, 5.311, 6.094], [6.214, 3.767, 9.227], [6.01, 9.198, 2.169], [13.218, 14.142, 2.666]], "Te": [[8.578, 1.643, 7.146], [1.365, 6.603, 4.292], [12.017, 13.659, 13.075], [10.359, 5.121, 9.571], [7.749, 9.86, 5.856], [2.153, 9.923, 10.96], [5.831, 2.184, 12.593], [13.973, 1.111, 6.258], [11.342, 3.984, 13.238], [8.712, 3.51, 0.818], [1.714, 9.896, 6.892], [13.978, 7.251, 11.978], [10.696, 2.251, 4.206], [13.098, 8.805, 2.814], [9.796, 13.475, 5.061], [3.223, 13.994, 11.402], [4.713, 12.055, 4.911], [11.019, 8.12, 6.604], [13.05, 10.356, 9.907], [2.149, 8.641, 0.58], [2.33, 5.193, 10.176], [5.668, 4.61, 3.594], [4.309, 0.117, 7.628], [13.313, 11.357, 5.799], [8.015, 13.323, 12.108], [6.442, 0.821, 3.368], [11.152, 13.934, 8.719], [9.523, 13.877, 0.967], [2.801, 3.697, 6.684]]}}, "structure_relaxed_by_dft": {"cubic_cell_side_angstrom": 14.741, "positions_angstrom": {"Ge": [[4.36, 1.981, 5.107], [9.276, 6.797, 7.701], [3.845, 6.692, 3.598], [6.034, 11.559, 7.301], [12.405, 1.51, 8.405], [4.769, 0.072, 13.627], [13.805, 4.954, 13.342], [11.412, 0.779, 2.025], [6.935, 7.214, 11.398], [11.966, 11.402, 14.455], [13.287, 4.084, 2.275], [6.186, 11.194, 10.904], [4.39, 7.701, 1.33], [6.431, 14.377, 9.815], [1.007, 0.786, 8.51], [0.042, 11.358, 11.921], [8.152, 7.266, 14.706], [7.683, 1.9, 9.589], [3.999, 11.457, 12.244], [13.49, 12.661, 8.226], [4.226, 14.163, 2.584], [12.491, 2.511, 0.573], [3.137, 2.114, 8.817], [8.846, 1.291, 13.046], [11.392, 10.904, 2.097], [6.521, 3.626, 6.891], [5.893, 6.216, 14.685], [2.086, 13.332, 5.494], [11.946, 12.506, 3.878]], "Sb": [[10.968, 3.558, 7.331], [7.242, 7.163, 4.229], [11.804, 7.376, 0.515], [7.102, 8.002, 8.753], [9.571, 6.203, 2.125], [2.421, 6.977, 12.653], [14.654, 3.637, 5.554], [1.45, 13.355, 0.342], [2.76, 10.042, 4.412], [0.567, 13.979, 12.33], [3.715, 11.44, 0.198], [2.023, 7.128, 7.14], [9.918, 10.618, 7.528], [1.135, 3.283, 12.866], [5.943, 3.688, 0.872], [7.823, 9.936, 0.022], [11.588, 4.849, 4.1], [10.514, 12.242, 11.22], [7.834, 13.082, 3.099], [14.298, 5.319, 9.836]], "Se": [[14.183, 10.492, 14.128], [10.405, 10.136, 13.195], [3.085, 0.756, 0.505], [8.932, 6.564, 12.535], [14.222, 6.801, 7.727], [14.075, 5.97, 0.872], [0.463, 2.95, 3.111], [1.141, 13.224, 9.138], [2.401, 4.902, 14.436], [14.11, 1.896, 10.03], [4.901, 7.759, 5.483], [6.006, 9.19, 12.452], [5.903, 13.096, 0.038], [8.908, 9.575, 9.775], [14.57, 1.632, 14.588], [1.366, 11.981, 3.481], [5.206, 5.766, 12.389], [2.517, 0.622, 4.036], [7.68, 13.109, 8.036], [9.558, 2.368, 10.956], [9.206, 10.084, 2.386], [4.751, 10.474, 8.939], [8.383, 5.343, 5.944], [6.498, 4.023, 9.31], [5.959, 9.337, 2.091], [13.253, 14.102, 2.597]], "Te": [[8.64, 1.857, 7.088], [1.323, 6.647, 4.387], [12.074, 13.705, 13.144], [10.539, 5.297, 9.452], [7.666, 9.982, 5.946], [2.115, 9.96, 11.144], [6.179, 2.127, 12.823], [14.057, 0.814, 6.35], [11.409, 3.962, 13.43], [8.707, 3.589, 1.411], [1.597, 9.934, 6.979], [14.071, 7.238, 12.094], [10.929, 2.069, 4.288], [12.931, 8.869, 2.657], [9.855, 13.478, 5.067], [3.346, 14.0, 11.461], [4.613, 12.193, 5.114], [11.043, 8.277, 6.453], [13.123, 10.6, 10.014], [2.15, 8.71, 0.478], [2.322, 5.105, 10.291], [5.615, 4.719, 3.643], [4.727, 0.495, 7.336], [13.236, 11.19, 5.667], [8.092, 13.61, 11.99], [6.436, 0.864, 3.398], [10.972, 14.123, 8.84], [9.407, 14.13, 1.007], [2.558, 3.735, 6.704]]}}, "run_times": ["melt and quench on a learned NEP in LAMMPS, and an anneal on PET-MAD-S 1.6, 6 runs (96 to 104 atoms): 1,160 to 1,244 s each on 4 vCPUs (AMD EPYC).", "r²SCAN+rVV10 relaxation in VASP, 6 runs (96 to 104 atoms): 323 to 977 s each on 16 vCPUs (AMD EPYC, Intel Xeon).", "r²SCAN response to a field in VASP, 4 runs (96 to 104 atoms): 2,041 to 4,642 s each on 16 vCPUs (AMD EPYC).", "r²SCAN+rVV10 force constants in VASP, 3 runs (96 to 104 atoms): 436 to 669 s each on 16 vCPUs (AMD EPYC).", "r²SCAN+rVV10 elastic constants in VASP, 6 runs (96 to 104 atoms): 648 to 1,070 s each on 16 vCPUs (AMD EPYC).", "HSE06 levels in VASP, 4 runs (96 to 104 atoms): 162 to 263 s each on 16 vCPUs (AMD EPYC, Intel Xeon).", "r²SCAN optical spectrum in VASP, 4 runs (96 to 104 atoms): 376 to 781 s each on 16 vCPUs (AMD EPYC, Intel Xeon)."]}